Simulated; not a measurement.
{"formula": "K2BaMnV2O8", "space_group": "P-3m1", "property": "core-level binding energy in X-ray photoemission", "of": {"line": "K 2p3/2"}, "method": {"name": "HSE06 without the valence electrons' spin–orbit coupling, with a core electron taken out of one atom in a supercell of 56 atoms, and the valence electrons relaxed (ΔSCF)", "program": "dft", "known_error": "In our tests without moments, this calculation in HSE06 missed 25 measured lines of B to Ti by 0.45 eV on average, mostly on the low side."}, "notes": ["The spins were started in the crystal's ferromagnetic order, but without its U.", "Counted from the valence band's top, an energy tells as much of that top as of the atom's charge, and a spectrum that is counted from the Fermi level would lie higher.", "The energies are the calculation's own, with no measured line to set their scale. In the supercell, the DFT code's search for a lower state of the electrons was off. Satellites, vibrations and surfaces are left out.", "The remaining notes are on the crystal's structure and ground state.", "In our tests on oxides of divalent Mn or Ni, the gap in r²SCAN with a U was mostly too narrow, by up to 1.8 eV.", "r²SCAN+U can choose the wrong magnetic order, or give one to a crystal that really has none."], "caution": "The crystal's structure or ground state is in some doubt; see the notes after the results.", "values": {"binding_energy_from_the_valence_band_top_eV": 289.94, "counted_from": "the valence band's top"}, "structure": {"cell": {"a": 5.707, "c": 7.367}, "sites": [["K", "2d", "1/3", "2/3", 0.3442], ["Ba", "1a", 0, 0, 0], ["Mn", "1b", 0, 0, 0.5], ["V", "2d", "1/3", "2/3", 0.7695], ["O", "2d", "1/3", "2/3", 0.9968], ["O", "6i", 0.1697, 0.8303, 0.6877]], "relaxed_in": "r²SCAN+U (U = 1.7 eV on Mn and 1 eV on V)", "starting_structure": "a measured one from the Crystallography Open Database"}, "ground_state": {"method": "r²SCAN+U", "program": "dft", "energy_above_hull_meV_per_atom": 0, "magnetic_order": "ferromagnetic", "kind_of_order_is_decided_in_this_method": false}, "notes_on_the_results": {"notes": ["The same calculation in plain r²SCAN gives 293.71 eV. Part of that difference is the core's own, and alike in all of the element's crystals.", "The hole leaves the supercell charged. The DFT code adds 0.58 eV for its periodic images, with the electrons' permittivity of 3.7 to 3.8 that it gives in PBEsol+U.", "The remaining notes are on the crystal's structure and ground state.", "The magnetic order is undecided, since the lowest states are too close to rank with confidence.", "The gap depends on the order: in r²SCAN+U and on the same k-points, another state, with opposed spins and no net moment, has a gap that is 0.05 eV wider."]}, "run_times": {"this_property": ["HSE06 single point (14 atoms, 36 k-points, spin-polarised): 14 s on 16 vCPUs (AMD EPYC).", "PBEsol+U DFPT permittivity and Born charges with their ground state (14 atoms, 48 k-points, further k-points of its own for the field's response, spin-polarised): 16 s on 16 vCPUs (AMD EPYC).", "pydefect, image-charge correction: 2 s on 4 vCPUs (AMD EPYC).", "HSE06 ΔSCF core-level binding energy from a ground state and a core-hole run (56 atoms, 9 k-points, spin-polarised): 20 min on 32 vCPUs (Intel Xeon).", "r²SCAN+U single point (14 atoms, 36 k-points, spin-polarised): 12 s on 4 vCPUs (Intel Xeon).", "r²SCAN single point (14 atoms, 36 k-points, spin-polarised): 15 s on 4 vCPUs (Intel Xeon).", "r²SCAN ΔSCF core-level binding energy from a ground state and a core-hole run (56 atoms, 9 k-points, spin-polarised): 2.9 min on 16 vCPUs (Intel Xeon).", "Together these used 12 vCPU-hours."]}}